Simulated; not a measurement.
{"step": "HCOOH* → CHOH* + O*", "covered_by": "CH2CHCH2*, 3 in the cell, or 2.7 a nm²", "face": "Mo(321)", "about": "Part of a network of reactions for the thermal atomic layer deposition of Mo on itself. The slab was cut from the crystal at rev-vdW-DF2's lattice (a = 3.149 Å), and is 8.2 Å thick, with its lowest 45% of atoms held. It has narrow (110) terraces, between close-packed steps. In rev-vdW-DF2's tests of this slab with Cl, CO and an adatom, a finer k-mesh than the energies' moved an energy of adsorption by up to 0.02 eV (0.9%), a wider cell (where the site was the same) by 0.010 eV (0.5%), and more held layers by 0.007 eV (0.4%), where the percentages are of those energies' mean size.", "method": "Plane-wave PAW DFT in our DFT code. rev-vdW-DF2 made the structures and vibrations, from starts that learned potentials proposed, and r²SCAN+rVV10, optB88-vdW and RPBE are single points on those structures. optB88-vdW is close kin to rev-vdW-DF2, so their agreement shows little. RPBE has no dispersion, so it binds large fragments too weakly, to the slab and to each other. A star marks what is adsorbed. Energies are electronic, with no zero-point energy unless they say so. PET-MAD ran with D3 dispersion. The slab is Mo66, with its lowest 30 atoms held, in a cell of 1.11 nm² by 25 Å, with a dipole correction. Its k-mesh is 2×2 shifted for structures and 3×3 for energies, which are extrapolated from a Gaussian smearing of 0.2 eV. Each energy had a search for lower electronic states. rev-vdW-DF2's also tested for a magnet, and the other methods have spin only where it found one. In a bond or a structure the slab's atoms are marked (s) and the layer's (l), and z is from the slab's highest atom under the layer alone. Atoms count as bonded within 1.22 times the sum of their covalent radii plus 0.1 Å, and hollows of different stacking aren't told apart. Wavenumbers are with the slab held still, so by the reduced mass the stretch of a bond to one of its atoms is too low, by up to about half where that atom is much the lighter. The layer is held still too, so the stretch of a heavy atom's bond to one of its light atoms can be several times too low. The layer's copies are spectators, and whatever the equation names is added to them. Every structure has that same count, which stay whole on the slab but are arranged anew, and its energy is taken against the layer alone, as its own search arranged it, which needn't be the lowest way. What is added can squeeze the spectators into the rest of a small cell, which can cost more than on a wide face at this coverage. Only a metal atom that is added, bare or in a complex, may bond to spectators, and not if one of its ligands is their like. Any other bond to one counts as another species, and so as another step. Whether such a layer would form, or last at a process's temperature, isn't tested here. Each reactant and product is at its lowest found, in a cell of its own with the whole layer.", "the_layer_alone_in_rev-vdW-DF2": {"copies_by_their_bonds": {"C to 1 Mo; C to 2 Mo; C to 3 Mo; H to 1 Mo (×2)": 3}}, "search": "The learned potential PET-MAD began 18 scans and 40 guesses with the bonds half made, tried tops in 64 further arrangements of the spectators, and refined the lowest. DFT tried 3 of its lowest paths, and a lower one may exist. Moves between sites, of the spectators too, are taken to be faster than the step.", "known_errors": ["Against 15 barriers of small molecules on Ru, Rh, Ir and NiAl, derived from measurements (three are those of functionals that match molecular beams, one of them RPBE), the mean absolute error was 0.41 eV (46% of the mean size) in rev-vdW-DF2, 0.50 (55%) in r²SCAN+rVV10, 0.35 (39%) in optB88-vdW and 0.16 (18%) in RPBE. On average rev-vdW-DF2 put the 7 from the gas 0.56 eV (77%) too low, the 5 splittings on the surface 0.29 eV (31%) too low and the 3 recombinations 0.28 eV (22%) too high. In rev-vdW-DF2, 29 differences between them of over 0.2 eV (0.87 on average) were 58% off, and 86% had the right sign. So rev-vdW-DF2 missed our pass mark (0.2 eV and 25%, with differences under 50% off and 85% right in sign). RPBE met it. Trends between faces are barely tested. No measured case had a halogen, a precursor or a large ligand, or was on Mo or a silicide.", "That check is of clean faces. Among spectators only two values were checked, water's binding among O on Ru and CO's barrier to burning among O on Rh (with 0.44 of a layer, against the measured 0.5), and the mean absolute error was 0.18 eV (20% of the mean size) in rev-vdW-DF2, 0.33 (37%) in r²SCAN+rVV10, 0.18 (21%) in optB88-vdW and 0.27 (30%) in RPBE. These are too few for a pass.", "A lower arrangement may exist. A fragment that is no step's reactant has seldom had such a start.", "Of 161 random states and tops on covered faces, a search twice as long from another seed found one lower by over 0.1 eV for 29 (18%), by 1.12 eV at most, and only a higher one for 25. It found one for 1 of the 2 that had none.", "In 14 random cases with no spin in the narrower cells, VASP's r²SCAN+rVV10 gave the saddles' heights over their two ends within 0.008 eV of this program's on average (1.0% of their mean size), and 0.04 eV at worst."], "outcome": "The top is a saddle that was converged on DFT's forces, with a negative curvature along its mode. DFT relaxations from its two sides gave the structures before and after it. Those could stop at 0.05 eV/Å, so either may be a shelf and no true minimum.", "top_above_the_reactants_eV": {"covered": {"rev-vdW-DF2": 0.21, "r²SCAN+rVV10": 0.28, "optB88-vdW": 0.16, "RPBE": 0.23, "range": "0.12 eV, 55% of their mean size (0.12 eV without RPBE)"}, "clean": {"rev-vdW-DF2": 0.4, "r²SCAN+rVV10": 0.44, "optB88-vdW": 0.39, "RPBE": 0.89}}, "top_above_the_free_molecule_eV": {"covered": {"rev-vdW-DF2": -1.42, "r²SCAN+rVV10": -1.6, "optB88-vdW": -1.51, "RPBE": -0.17, "range": "1.43 eV, 122% of their mean size (0.18 eV without RPBE)", "signs": "agree"}, "clean": {"rev-vdW-DF2": -1.36, "r²SCAN+rVV10": -1.6, "optB88-vdW": -1.37, "RPBE": -0.18}}, "top_above_the_products_eV": {"covered": {"rev-vdW-DF2": 1.23, "r²SCAN+rVV10": 1.26, "optB88-vdW": 1.19, "RPBE": 1.16, "range": "0.10 eV, 8% of their mean size (0.07 eV without RPBE)"}, "clean": {"rev-vdW-DF2": 1.51, "r²SCAN+rVV10": 1.57, "optB88-vdW": 1.49, "RPBE": 1.65}}, "reaction_energy_eV": {"covered": {"rev-vdW-DF2": -1.03, "r²SCAN+rVV10": -0.98, "optB88-vdW": -1.03, "RPBE": -0.93, "range": "0.10 eV, 10% of their mean size (0.05 eV without RPBE)", "signs": "agree"}, "clean": {"rev-vdW-DF2": -1.11, "r²SCAN+rVV10": -1.12, "optB88-vdW": -1.1, "RPBE": -0.76}}, "rise_of_the_top_from_the_clean_face_eV": {"rev-vdW-DF2": -0.06, "r²SCAN+rVV10": 0.01, "optB88-vdW": -0.14, "RPBE": 0.01, "range": "0.15 eV, of values near zero (0.15 eV without RPBE)", "signs": "too near zero to tell"}, "rates": {"about": "By transition-state theory, at kT/h over the highest in free energy of the top and the two sides, with no tunnelling, diffusion or count of equivalent paths. Where two fragments meet, a constant is per site, and is to be multiplied by both coverages. The adsorbate's atoms vibrate harmonically on a rigid slab, with imaginary modes and those under 50 cm⁻¹ raised to that, which understates the entropy of what is loosely bound. They leave out the layer's own vibrations and the entropy of its arrangements.", "°C": [200, 300, 400], "forward": {"rev-vdW-DF2_zero_point_change_to_the_top_eV": -0.03, "rev-vdW-DF2_prefactor_over_the_top_at_300_°C_per_s": "6.5e+12", "log10_rate_constant_per_s": {"rev-vdW-DF2": [10.9, 11.2, 11.5], "r²SCAN+rVV10": [10.1, 10.6, 11.0], "optB88-vdW": [11.3, 11.6, 11.8], "RPBE": [10.6, 11.0, 11.3], "range": [1.2, 1.0, 0.8], "range_without_RPBE": [1.2, 1.0, 0.8]}}, "backward": {"rev-vdW-DF2_zero_point_change_to_the_top_eV": 0.01, "rev-vdW-DF2_prefactor_over_the_top_at_300_°C_per_s": "1.1e+13", "log10_rate_constant_per_s": {"rev-vdW-DF2": [-0.3, 2.1, 3.7], "r²SCAN+rVV10": [-0.5, 1.9, 3.6], "optB88-vdW": [0.2, 2.5, 4.1], "RPBE": [0.5, 2.7, 4.3], "range": [1.0, 0.8, 0.7], "range_without_RPBE": [0.7, 0.6, 0.5]}}, "from_the_gas": {"about": "Of an ideal gas that is trapped at every collision, and then either leaves or takes this step, on 15 sites a nm². It assumes a free way to where the path begins, which may be a ready hole in the layer, so the real chance may be orders of magnitude lower.", "collisions_per_site_and_s_at_10_Pa": [12000.0, 11000.0, 10000.0], "log10_chance_per_collision_if_the_way_in_is_free": {"rev-vdW-DF2": [0.0, 0.0, 0.0], "r²SCAN+rVV10": [0.0, 0.0, 0.0], "optB88-vdW": [0.0, 0.0, 0.0], "RPBE": [-2.8, -3.0, -3.2], "range": [2.8, 3.0, 3.2], "range_without_RPBE": [0.0, 0.0, 0.0]}}}, "in_rev-vdW-DF2": {"apart": {"HCOOH*": "O to 3 Mo; C to 3 Mo; O to 1 Mo", "CHOH*": "C to 2 Mo; O to 1 Mo", "O*": "O to 3 Mo"}, "along_the_path": {"before": {"eV_against_the_top_on_the_structures_mesh": -0.22, "parting_O1–C2_Å": 1.43, "bonded": "O to 3 Mo; C to 3 Mo; O to 1 Mo"}, "top": {"eV_against_the_top_on_the_structures_mesh": 0.0, "parting_O1–C2_Å": 1.79, "bonded": "O to 3 Mo; C to 2 Mo; O to 1 Mo"}, "after": {"eV_against_the_top_on_the_structures_mesh": -0.59, "parting_O1–C2_Å": 2.51, "bonded": "O to 3 Mo; C to 2 Mo; O to 1 Mo"}}, "at_the_top": {"bonds_to_the_slab_Å": {"O1–Mo(s)": [2.1, 2.11, 2.18], "C2–Mo(s)": [2.19, 2.63], "O4–Mo(s)": [2.3]}, "own_bonds_Å": {"C2–H3": 1.1, "C2–O4": 1.42, "O4–H5": 0.99}, "bader_charge_e": -1.24, "bader_charges_e": {"O1": -1.03, "C2": 0.28, "H3": 0.05, "O4": -1.1, "H5": 0.56}, "work_function_eV": {"the_layer_alone": 3.6, "with_it": 3.58}, "wavenumbers_cm-1": "485i 129 231 289 295 345 398 448 514 917 1005 1120 1206 2906 3398", "to_the_nearest_spectators_Å": ["H5–H(l) 2.67", "O1–C(l) 3.20", "C2–H(l) 3.65"], "structure_Å": "O1 0.00 0.00 0.58; C2 0.95 1.50 0.80; H3 0.32 1.80 1.65; O4 2.17 0.92 1.25; H5 2.00 0.00 1.58; Mo(s) 0.16 0.57 -1.53; Mo(s) -2.02 -0.23 0.04; Mo(s) 0.28 -1.99 -0.07; Mo(s) 1.17 2.97 -0.80; Mo(s) 3.16 1.08 -0.82; H(l) 1.61 -2.43 2.61; C(l) -2.76 -0.84 1.98; H(l) 2.81 4.11 2.56"}}, "doubts": ["The barrier to getting through the layer from the gas has no estimate here, and may be what limits this step."], "run_times": ["a search for a fragment's layers with the learned potential PET-MAD (162 atoms): 6,556 s on 16 vCPUs (AMD EPYC).", "anneals by molecular dynamics, and relaxations with a learned potential, and not DFT (90 atoms): 117 s on one shared H100.", "relaxations with a learned potential, and not DFT (90 atoms): 1 s on one shared H100.", "rev-vdW-DF2 relaxation of a slab in our DFT code, 5 runs (90 atoms): 167 to 466 s each on 16 vCPUs (Intel Xeon).", "rev-vdW-DF2 single point on a slab in our DFT code, with a search for lower electronic states, 4 runs (90 to 95 atoms): 73 to 850 s each on 16 vCPUs (AMD EPYC, Intel Xeon).", "a search for a fragment's poses with the learned potential PET-MAD (71 atoms): 361 s on 16 vCPUs (Intel Xeon).", "a search for a step's saddles with the learned potential PET-MAD, 2 runs (71 to 95 atoms): 715 to 1,869 s each on 16 vCPUs (AMD EPYC, Intel Xeon).", "a search for a fragment's poses among spectators with the learned potential PET-MAD (95 atoms): 430 s on 16 vCPUs (Intel Xeon).", "rev-vdW-DF2 search for a saddle and its ends in our DFT code, with the learned potential PET-MAD choosing the steps (95 atoms): 1,616 s on 16 vCPUs (Intel Xeon).", "r²SCAN+rVV10 single point on a slab in our DFT code, with a search for lower electronic states, 2 runs (90 to 95 atoms): 221 to 290 s each on 16 vCPUs (Intel Xeon).", "optB88-vdW single point on a slab in our DFT code, with a search for lower electronic states, 2 runs (90 to 95 atoms): 55 to 84 s each on 16 vCPUs (AMD EPYC, Intel Xeon).", "RPBE single point on a slab in our DFT code, with a search for lower electronic states, 2 runs (90 to 95 atoms): 47 to 182 s each on 16 vCPUs (AMD EPYC, Intel Xeon).", "rev-vdW-DF2 force constants of an adsorbate by finite differences in our DFT code (95 atoms): 480 s on 16 vCPUs (AMD EPYC)."]}